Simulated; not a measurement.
{"material": "amorphous As₄₈Ge₁₇S₃₀Te₅", "family": "selector and phase-change alloys", "design": {"base": "As", "second": "Te", "second_percent": 5, "third": "Ge", "third_percent": 17, "fourth": "S", "fourth_percent": 30}, "nominal_atomic_percent": {"As": 48.0, "Ge": 17.0, "S": 30.0, "Te": 5.0}, "method": "One cell of this glass, which learned potentials quenched from the melt and DFT then relaxed. One cell's values scatter about the glass's. The melts were cooled under a load, which was chosen to bring six trial glasses near their measured densities. So fast a quench leaves more disorder than a real glass has, and the composition may really crystallise or unmix. VASP then calculated the cells in r²SCAN+rVV10 at one k-point, without spin. A cell counts as relaxed if no force is over 0.15 eV/Å. A learned potential proposes how the ions follow a strain or a field, and directions in which it slides are pinned. That can leave one cell's modulus a fifth too high. The moduli are Voigt's averages, an upper bound. Neighbours are counted within 0.4 Å of the sum of their covalent radii but not across four-membered rings, and their means are over the atoms. The mean bond length averages each kind of bond's median. The formation energy is from the elements' crystals and molecules, whose runs had their own cutoff and k-meshes, with no correction. The electrons' responses are plain r²SCAN's. The spectrum is of independent electrons on a finer mesh, with the empty bands raised by HSE06's shift. Tauc's line is fitted where α is 100,000 to 400,000 per cm. The index is at 1550 nm, from that spectrum alone. The index leaves out the defects' absorption, below the Tauc gap or under 0.25 eV in r²SCAN. A nearly gapless cell's index can be a fifth from the others'.", "check_against_measurements": {"summary": "Against measurements on chalcogenide films and glasses, this method's mean error, and its root-mean-square error in a change, were: density 3% low and 4% (32 cases, and 1 with no value); Young's modulus 14% low and 20% (32 cases); index 7% high and 11% (18 cases); dielectric constant κ 4% high and 24% (8 cases, and 2 with no value); Tauc gap 22% low and 29% (27 cases). Over amorphous materials of all sorts, they were 1% high and 2% for 50 bond lengths, and 1% high and 13% for 53 coordination numbers. Between like materials the Tauc gap did no better than predicting no change. There were too few cases to judge dielectric constant κ. No formation energy or thermal conductivity was compared.", "properties": {"density": {"bar": "met", "least_change_taken_as_resolved": "10%"}, "Young's modulus": {"bar": "missed, with an error in a change of 20%, against a bar of 13% and 44% for predicting no change", "least_change_taken_as_resolved": "22%"}, "refractive index": {"bar": "missed, with an error in a change of 11%, against a bar of 3.5% and 22% for predicting no change", "least_change_taken_as_resolved": "13%"}, "mean bond length": {"bar": "missed, with an error in a change of 2.7% among films, against a bar of 2% and 22% for predicting no change", "least_change_taken_as_resolved": "4%"}, "mean coordination number": {"bar": "missed, with an error in a change of 13% (15% among films), against a bar of 10% and 69% for predicting no change", "least_change_taken_as_resolved": "17%"}}, "failed": {"Tauc gap, between like materials": "an error in a change of 29%, against a bar of 9% and 24% for predicting no change"}}, "atoms_in_the_cell": {"As": 48, "Ge": 17, "S": 30, "Te": 5}, "density_g_per_cm3": 4.056, "youngs_modulus_gpa": 29.419, "mean_coordination": 2.84, "mean_bond_length_angstrom": 2.408, "formation_energy_ev_per_atom": -0.036, "static_dielectric_constant": 14.299, "refractive_index": 3.252, "tauc_gap_ev": 0.83, "bulk_modulus_gpa": 20.73, "shear_modulus_gpa": 11.642, "electronic_dielectric_constant": 9.909, "hse06_gap_between_levels_at_gamma_ev": 0.903, "failures": [], "structure_from_the_learned_potential": {"cubic_cell_side_angstrom": 13.771, "positions_angstrom": {"As": [[3.727, 0.929, 12.564], [12.335, 10.787, 9.656], [4.032, 12.68, 11.132], [1.713, 5.41, 10.554], [6.856, 13.087, 0.267], [3.212, 10.304, 13.649], [12.582, 9.827, 4.202], [2.595, 11.919, 6.878], [9.63, 2.113, 5.032], [6.902, 6.455, 1.736], [12.082, 0.65, 8.176], [13.631, 7.029, 10.71], [4.419, 6.325, 8.335], [11.009, 8.659, 12.981], [7.185, 8.303, 3.331], [11.502, 1.762, 10.382], [6.325, 4.282, 3.03], [4.868, 5.183, 12.085], [6.847, 1.636, 13.057], [10.634, 11.827, 1.184], [3.736, 6.88, 10.628], [9.616, 8.373, 2.561], [13.136, 7.373, 8.298], [0.826, 12.519, 5.228], [9.243, 9.816, 0.59], [7.093, 1.121, 10.637], [8.984, 13.673, 1.392], [4.801, 9.316, 10.652], [11.607, 12.334, 12.715], [13.001, 11.034, 6.374], [7.899, 11.901, 12.215], [2.078, 5.553, 8.065], [0.834, 10.982, 3.259], [10.654, 10.508, 11.403], [9.296, 1.682, 13.069], [4.374, 13.245, 5.775], [2.936, 3.384, 7.375], [9.201, 6.493, 0.953], [6.369, 12.562, 10.414], [2.678, 9.479, 3.741], [3.471, 2.781, 9.705], [9.26, 0.057, 11.251], [5.507, 9.474, 13.009], [1.581, 4.324, 4.078], [0.04, 11.328, 13.313], [12.804, 9.413, 0.758], [5.94, 4.942, 5.645], [9.647, 3.164, 9.339]], "Ge": [[5.857, 11.275, 5.732], [8.355, 12.803, 3.789], [9.704, 4.868, 2.688], [10.756, 2.474, 7.227], [11.104, 12.455, 5.847], [5.476, 4.195, 9.014], [6.854, 9.15, 7.627], [4.248, 3.076, 1.881], [12.424, 3.727, 0.476], [7.686, 6.673, 5.17], [12.196, 5.047, 10.774], [2.403, 8.516, 1.44], [0.748, 1.664, 0.191], [3.59, 13.73, 1.076], [1.495, 7.944, 5.226], [3.743, 0.405, 9.165], [5.334, 7.059, 13.685]], "S": [[5.097, 0.953, 2.367], [8.17, 3.212, 2.34], [2.69, 6.048, 5.089], [0.885, 3.91, 0.343], [10.392, 5.295, 9.485], [13.299, 3.199, 10.193], [5.324, 0.392, 7.577], [10.233, 13.143, 7.826], [3.891, 11.566, 1.599], [9.636, 11.214, 4.743], [1.808, 13.594, 8.178], [9.689, 5.626, 4.796], [5.069, 9.174, 6.253], [1.559, 0.554, 1.911], [11.527, 8.888, 8.685], [7.907, 0.664, 5.296], [13.161, 7.682, 4.604], [7.397, 11.283, 7.361], [6.54, 11.483, 3.603], [8.478, 7.776, 6.968], [6.755, 8.583, 9.825], [1.509, 0.81, 12.066], [11.852, 4.233, 2.586], [3.553, 6.592, 1.225], [6.986, 3.847, 7.347], [6.697, 4.792, 10.841], [12.297, 1.501, 0.233], [11.186, 4.84, 12.805], [3.37, 3.018, 4.032], [0.512, 7.726, 0.508]], "Te": [[0.705, 2.612, 6.053], [0.823, 10.419, 10.977], [12.398, 4.37, 6.447], [11.664, 0.672, 4.239], [1.513, 8.834, 7.771]]}}, "structure_relaxed_by_dft": {"cubic_cell_side_angstrom": 13.808, "positions_angstrom": {"As": [[3.787, 0.968, 12.601], [12.333, 10.857, 9.701], [4.091, 12.742, 11.178], [1.693, 5.493, 10.514], [7.019, 13.249, 0.315], [3.079, 10.468, 13.645], [12.592, 9.808, 4.138], [2.617, 11.91, 6.947], [9.702, 2.081, 5.045], [6.919, 6.361, 1.577], [12.141, 0.61, 8.204], [13.628, 7.086, 10.651], [4.457, 6.257, 8.252], [10.866, 8.72, 12.996], [7.067, 8.183, 3.251], [11.576, 1.69, 10.443], [6.444, 4.286, 3.216], [4.926, 5.398, 12.085], [6.947, 1.765, 13.142], [10.689, 11.863, 1.286], [3.738, 6.909, 10.522], [9.521, 8.456, 2.656], [13.068, 7.426, 8.255], [0.81, 12.475, 5.305], [9.21, 9.938, 0.64], [7.043, 1.265, 10.694], [9.152, 13.798, 1.521], [4.538, 9.352, 10.422], [11.596, 12.402, 12.821], [12.999, 10.941, 6.367], [7.973, 12.083, 12.25], [2.082, 5.513, 8.011], [0.83, 11.01, 3.272], [10.601, 10.626, 11.448], [9.371, 1.958, 12.945], [4.339, 13.28, 5.766], [2.952, 3.3, 7.414], [9.305, 6.57, 1.018], [6.417, 12.706, 10.453], [2.645, 9.46, 3.656], [3.46, 2.79, 9.775], [9.244, 0.274, 11.227], [5.263, 9.694, 12.742], [1.575, 4.147, 4.127], [13.714, 11.281, 13.426], [12.738, 9.291, 0.768], [6.037, 4.741, 5.751], [9.686, 3.092, 9.482]], "Ge": [[5.827, 11.301, 5.68], [8.382, 12.827, 3.753], [9.741, 4.868, 2.704], [10.768, 2.438, 7.3], [11.109, 12.421, 5.916], [5.529, 4.155, 9.099], [6.792, 9.143, 7.532], [4.42, 3.108, 2.039], [12.56, 3.771, 0.551], [7.643, 6.565, 5.118], [12.266, 5.036, 10.817], [2.403, 8.562, 1.322], [0.816, 1.668, 0.26], [3.718, 13.789, 1.109], [1.472, 7.867, 5.124], [3.771, 0.411, 9.19], [5.472, 7.323, 13.601]], "S": [[5.231, 0.948, 2.428], [8.221, 3.182, 2.425], [2.679, 5.94, 5.075], [0.995, 3.912, 0.479], [10.367, 5.232, 9.65], [13.397, 3.214, 10.27], [5.326, 0.367, 7.568], [10.269, 13.129, 7.904], [4.044, 11.592, 1.54], [9.644, 11.224, 4.749], [1.818, 13.586, 8.249], [9.722, 5.662, 4.8], [5.032, 9.175, 6.15], [1.67, 0.5, 1.939], [11.487, 8.936, 8.779], [7.961, 0.632, 5.298], [13.15, 7.657, 4.522], [7.331, 11.296, 7.347], [6.575, 11.47, 3.569], [8.414, 7.753, 6.923], [6.563, 8.641, 9.746], [1.569, 0.808, 12.159], [11.899, 4.201, 2.657], [3.69, 6.754, 1.13], [7.034, 3.664, 7.48], [6.736, 4.933, 10.878], [12.407, 1.547, 0.256], [11.441, 5.04, 12.947], [3.363, 2.869, 4.141], [0.519, 7.712, 0.398]], "Te": [[0.65, 2.537, 6.171], [0.759, 10.552, 11.075], [12.432, 4.344, 6.538], [11.767, 0.616, 4.351], [1.498, 8.755, 7.666]]}}, "run_times": ["melt and quench on a learned NEP in LAMMPS, and an anneal on PET-MAD-S 1.6, 6 runs (100 atoms): 1,122 to 1,269 s each on 4 vCPUs (AMD EPYC).", "r²SCAN+rVV10 relaxation in VASP, 6 runs (100 atoms): 509 to 2,890 s each on 16 vCPUs (AMD EPYC).", "r²SCAN response to a field in VASP, 3 runs (100 atoms): 1,355 to 2,629 s each on 16 vCPUs (AMD EPYC, Intel Xeon).", "r²SCAN+rVV10 force constants in VASP, 3 runs (100 atoms): 433 to 729 s each on 16 vCPUs (AMD EPYC, Intel Xeon).", "r²SCAN+rVV10 elastic constants in VASP, 6 runs (100 atoms): 596 to 1,744 s each on 16 vCPUs (AMD EPYC, Intel Xeon).", "HSE06 levels in VASP, 4 runs (100 atoms): 111 to 230 s each on 16 vCPUs (AMD EPYC, Intel Xeon).", "r²SCAN optical spectrum in VASP, 4 runs (100 atoms): 518 to 652 s each on 16 vCPUs (AMD EPYC, Intel Xeon).", "r²SCAN response to a field in VASP, with no result: 3,947 s on 16 vCPUs (AMD EPYC)."]}